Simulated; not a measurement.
{"formula": "BaAgTe2Se4", "space_group": "I-42m", "property": "Bader charges", "method": {"name": "r²SCAN+rVV10, with Bader's analysis of the density", "program": "our DFT code", "known_error": "In our tests on over 100 crystals, our DFT code's and VASP's mean charges of an element differed by 0.01 e in the median, and by about 0.3 e at most, in perchlorates, where our DFT code's match a calculation with all the electrons."}, "notes": ["A Bader charge is not an oxidation state: in a salt it's usually smaller, and in an alloy it also counts how the atoms share the space.", "Our own script averages the atoms' charges, and gives any maximum of the density on a bond between two like atoms of a non-metal or metalloid to those atoms.", "Electrons between the atoms, as in an electride, count as an atom's unless the density has a maximum there.", "The values leave out spin–orbit coupling."], "values": {"mean_charges_e": {"Ag": 0.32, "Ba": 1.49, "Te": 0.38, "Se": -0.64}, "mean_basin_volumes_Å3": {"Ag": 21.4, "Ba": 27.0, "Te": 30.1, "Se": 29.4}}, "structure": {"cell": {"a": 7.525, "c": 7.996}, "sites": [["Ag", "2a", 0, 0, 0], ["Ba", "2b", 0, 0, 0.5], ["Te", "4d", 0, 0.5, 0.25], ["Se", "8i", 0.2117, 0.2117, 0.1723]], "relaxed_in": "r²SCAN+rVV10", "starting_structure": "a calculated one from the Alexandria database"}, "ground_state": {"method": "r²SCAN+rVV10", "program": "our DFT code", "energy_above_hull_meV_per_atom": 53, "magnetic_order": "none"}, "run_times": {"this_property": ["Our DFT code, r²SCAN+rVV10 single point with Bader charges (8 atoms, 384 k-points): 63 s on 4 vCPUs (Intel Xeon)."]}}